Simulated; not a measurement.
{"formula": "MnWO4", "space_group": "P2/c", "property": "the elastic constants, and the bulk, shear and Young's moduli", "method": {"name": "small strains, starting from the crystal as relaxed in PBE+D3", "program": "our DFT code", "run_in": "PBE+D3", "as_run": ["Our DFT code strained the relaxed crystal, in PBE+D3."], "in_general": "The cell is strained slightly along each independent direction, its atoms are relaxed, and the elastic constants are read from the stresses, in the ground state's own method and magnetic order. The moduli are Hill's means for a dense polycrystal at 0 K. They say how a perfect crystal gives at first, and nothing of when it yields or breaks. Our DFT code, VASP or ABINIT gives the forces and stresses, and our own scripts fit the constants to them. Outside our DFT code they also relax the atoms, and they correct VASP's stress for its cutoff."}, "notes": ["Our DFT code strained the relaxed crystal, in PBE+D3."], "caution": "Some of these results are doubtful; see the notes after them.", "structure": {"cell": {"a": 4.744, "b": 5.749, "c": 4.993, "beta": 91.05}, "sites": [["Mn", "2e", 0, 0.1773, 0.25], ["W", "2f", 0.5, 0.6786, 0.25], ["O", "4g", 0.2434, 0.1245, 0.5997], ["O", "4g", 0.2835, 0.3939, 0.0615]], "relaxed_in": "PBE+D3", "starting_structure": "a measured one from the Crystallography Open Database"}, "values": {"bulk_modulus_in_GPa": 129, "shear_modulus_in_GPa": 56, "Young's_modulus_in_GPa": 147}, "notes_on_the_results": {"notes": ["Elastic constants in GPa (atoms relaxed under strains of about 1%, x along a and y in the plane of a and b): C₁₁ = 188, C₁₂ = 84.6, C₁₃ = 99.1, C₂₂ = 178, C₂₃ = 92.7, C₃₃ = 262, C₄₄ = 65.6, C₅₅ = 69.5, C₆₆ = 39.4, C₁₅ = 8.2, C₂₅ = −3.6, C₃₅ = 13.9, C₄₆ = −9.0.", "A polycrystal, by Hill's mean: bulk modulus 129 GPa, shear modulus 56.2 GPa, Young's modulus 147 GPa, Poisson's ratio 0.31."], "on_the_method": {"caveats": ["D3's coefficients change steeply with this crystal's size, which may have given it a false cell, energy, modulus or magnetic order."]}}, "run_times": {"this_calculation": ["Our DFT code, PBE+D3 relaxation in a fixed cell for the elastic constants, 9 runs (24 atoms, 72 k-points, spin-polarised): from 7 s (1 step) to 71 s (7 steps) on 16 vCPUs (AMD EPYC), summing to 5.3 min."]}}